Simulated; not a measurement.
{"formula": "C13H13ClN2O", "space_group": "P-1", "property": "relaxed structure and formation energy", "method": {"name": "r²SCAN+rVV10", "program": "dft", "known_error": "On molecular and organic crystals with hydrogen in our tests, none with a Hubbard U, it put 14 formation energies 0.1 eV per atom below their measured enthalpies, and made volumes 5% too small, on average. Its competing phases and elements may have used any of our builds. Put on one zero, their energies agreed within 0.13 meV per atom in nine of ten, but about one magnetic run in fifty ended in another state."}, "notes": ["The hull is built from a list of measured and predicted phases of these elements, in the same method. Most of those were relaxed by a learned potential and then loosely by DFT, which in a few left the potential's cell as it was.", "The formation energy leaves out zero-point energy, which matters with so much hydrogen, and in our tests those of compounds rich in N–H bonds lay 0.06 to 0.19 eV per atom below their measured enthalpies.", "The cohesive energy is relative to free atoms, and not to free molecules.", "An organic compound can lie far above the hull and still keep, since its bonds change only over high barriers.", "The groups are judged by their atoms' distances, and leave out bonds to metals.", "A label such as C1 counts that element's sites, in the structure's order.", "The formation energy is relative to graphite, H₂ molecules, O₂ molecules, N₂ molecules and Cl₂ molecules.", "Our list of phases has no other structure of this formula, so none was compared.", "In a crystal of molecules, the gap in r²SCAN+rVV10 was typically 35 to 45% narrower than by G₀W₀ in our tests."], "values": {"formation_energy_eV_per_atom": -0.207, "energy_above_hull_meV_per_atom": 134, "cohesive_energy_eV_per_atom": 5.02, "band_gap_eV": 2.06, "gap_is_direct": false, "least_direct_gap_eV": 2.17, "density_g_per_cm3": 1.46, "volume_Å3_per_atom": 9.44, "magnetic_order": "none", "covalent_groups_of_non_metals_per_formula_unit": {"C13H11N2": 1, "H2O": 1}, "dimensions_of_bonding": 0, "is_polar": false, "nearest_neighbours_Å": {"H–O": 0.98, "H–N": 1.02, "C–H": 1.08, "C–N": 1.32, "C–C": 1.37, "H–Cl": 2.15}, "neighbours": {"C1 and C6": "3 C at 1.41 to 1.43 Å", "C2, C7 and C8": "1 N at 1.32 to 1.36 Å and 2 C at 1.41 to 1.43 Å", "C3, C4, C5, C9, C10, C11, C12 and C13": "1 H at 1.08 Å and 2 C at 1.37 to 1.41 Å (C–C–C 120 to 121°)", "H1, H2, H3, H4, H8, H9, H10 and H11": "1 C at 1.08 Å", "H5": "1 N at 1.04 Å, facing 1 O at 1.72 Å (N–H···O 174°)", "H6 and H7": "1 N at 1.02 Å, facing 1 Cl at 2.25 to 2.27 Å (N–H···Cl 154 to 159°)", "H12 and H13": "1 O at 0.98 Å, facing 1 Cl at 2.15 to 2.16 Å (O–H···Cl 170 to 176°)", "O": "2 H at 0.98 Å (105° apart)", "N1": "1 H at 1.04 Å and 2 C at 1.36 Å (C–N–C 123°)", "N2": "2 H at 1.02 Å (115° apart) and 1 C at 1.32 Å", "Cl": "2 H at 2.15 and 2.16 Å (72° apart)"}, "lowest_mixture_of_other_formulas": [{"formula": "C", "share_of_atoms": 0.4}, {"formula": "NH3·H2O", "space_group": "Pbca", "share_of_atoms": 0.233, "formation_energy_eV_per_atom": -0.675}, {"formula": "NH4Cl", "space_group": "P-43m", "share_of_atoms": 0.2, "formation_energy_eV_per_atom": -0.706, "structure_is_from": "the Materials Project"}, {"formula": "CH4", "space_group": "I-43m", "share_of_atoms": 0.167, "formation_energy_eV_per_atom": -0.258, "structure_is_from": "the Materials Project"}], "energy_above_that_mixture_meV_per_atom": 134}, "structure": {"cell": {"a": 7.659, "b": 8.763, "c": 9.653, "alpha": 111.29, "beta": 95.23, "gamma": 106.18}, "sites": [["C", "2i", 0.0096, 0.0656, 0.2953], ["C", "2i", 0.01, 0.316, 0.5781], ["C", "2i", 0.0131, 0.4383, 0.7222], ["C", "2i", 0.0199, 0.9387, 0.158], ["C", "2i", 0.1254, 0.4893, 0.2599], ["C", "2i", 0.1335, 0.731, 0.5483], ["C", "2i", 0.1353, 0.8589, 0.6929], ["C", "2i", 0.1503, 0.1221, 0.4263], ["C", "2i", 0.1633, 0.8726, 0.1517], ["C", "2i", 0.2687, 0.5343, 0.3843], ["C", "2i", 0.2721, 0.6522, 0.5256], ["C", "2i", 0.2963, 0.053, 0.418], ["C", "2i", 0.3025, 0.9305, 0.2824], ["H", "2i", 0.0868, 0.1081, 0.9439], ["H", "2i", 0.1257, 0.4727, 0.8165], ["H", "2i", 0.1263, 0.3963, 0.1493], ["H", "2i", 0.1711, 0.7762, 0.0458], ["H", "2i", 0.2452, 0.2741, 0.6566], ["H", "2i", 0.2839, 0.0085, 0.9129], ["H", "2i", 0.3645, 0.8464, 0.8121], ["H", "2i", 0.3753, 0.4742, 0.3668], ["H", "2i", 0.3827, 0.6841, 0.6205], ["H", "2i", 0.4024, 0.0998, 0.52], ["H", "2i", 0.4131, 0.8749, 0.2749], ["H", "2i", 0.425, 0.3065, 0.8962], ["H", "2i", 0.482, 0.4536, 0.8379], ["O", "2i", 0.426, 0.3275, 0.8034], ["N", "2i", 0.1454, 0.2424, 0.5614], ["N", "2i", 0.2679, 0.9063, 0.8132], ["Cl", "2i", 0.4432, 0.2706, 0.1054]], "relaxed_in": "r²SCAN+rVV10", "before_relaxation": {"source": "a measured one from the Crystallography Open Database", "space_group": "P-1", "cell": {"a": 7.788, "b": 8.77, "c": 9.729, "alpha": 111.06, "beta": 96.56, "gamma": 104.44}, "sites": [["C", "2i", 0.0052, 0.0649, 0.2954], ["C", "2i", 0.0064, 0.3153, 0.5744], ["C", "2i", 0.0111, 0.4391, 0.7175], ["C", "2i", 0.0153, 0.9381, 0.1586], ["C", "2i", 0.1258, 0.4872, 0.2651], ["C", "2i", 0.1365, 0.7312, 0.5504], ["C", "2i", 0.1393, 0.8596, 0.6938], ["C", "2i", 0.145, 0.1209, 0.425], ["C", "2i", 0.1582, 0.8723, 0.1527], ["C", "2i", 0.2698, 0.5326, 0.3888], ["C", "2i", 0.2748, 0.6517, 0.5285], ["C", "2i", 0.2913, 0.0518, 0.4173], ["C", "2i", 0.2974, 0.9299, 0.2831], ["H", "2i", 0.0915, 0.1085, 0.9422], ["H", "2i", 0.1239, 0.4737, 0.8094], ["H", "2i", 0.1261, 0.3959, 0.1575], ["H", "2i", 0.1658, 0.7748, 0.0485], ["H", "2i", 0.2434, 0.2773, 0.6552], ["H", "2i", 0.2877, 0.0097, 0.9116], ["H", "2i", 0.3677, 0.8454, 0.8105], ["H", "2i", 0.3745, 0.4708, 0.3713], ["H", "2i", 0.3862, 0.685, 0.6231], ["H", "2i", 0.397, 0.0989, 0.5169], ["H", "2i", 0.4082, 0.8761, 0.2765], ["H", "2i", 0.4221, 0.3097, 0.8911], ["H", "2i", 0.4814, 0.4536, 0.8361], ["O", "2i", 0.4228, 0.3305, 0.802], ["N", "2i", 0.1411, 0.2413, 0.559], ["N", "2i", 0.2717, 0.9069, 0.8132], ["Cl", "2i", 0.4381, 0.2684, 0.1029]]}}, "measured": ["Measured at 100 K: a = 7.788 Å, b = 8.770 Å, c = 9.729 Å, α = 111.06°, β = 96.56° and γ = 104.44° (RSC Advances, 2024; COD 7248127). The relaxed volume is 3.2% smaller. In the measured cell, the relaxed fractional coordinates put every atom within 0.09 Å of its measured place."], "notes_on_the_results": {"notes": ["DFT reaches this structure both by itself and after a learned potential has taken the relaxation's first steps. No distortion of lower symmetry was looked for, except any that an order of spins or orbitals brings, so the crystal may be unstable against one.", "The strongest bonds, judged by their lengths, form separate C₁₃H₁₁N₂ and H₂O groups and single Cl atoms, and the shortest contact between those is H–O at 1.72 Å. Between atoms other than H it is O–N at 2.75 Å.", "No moments survive from a start with parallel spins.", "The band gap is indirect, from the zone-boundary point k = (0.5, 0, −0.5) to the zone-boundary point k = (0, 0.5, 0). The least direct gap lies at the zone-boundary point k = (0.5, −0.5, 0.5). Here k is in the reciprocal axes of the conventional cell."]}, "run_times": {"relaxation_and_ground_state": ["The learned potential PET-MAD, first guess at the structure, which DFT may not use (60 atoms): 30 s on 4 vCPUs (Intel Xeon).", "r²SCAN+rVV10 single point, 2 runs (60 atoms, spin-polarised): 20 s (18 k-points) and 28 s (3×3×3 k-mesh) on 16 vCPUs (Intel Xeon).", "r²SCAN+rVV10 relaxation, 5 runs (60 atoms): from 18 s (3×3×3 k-mesh, 2 steps) to 61 s (18 k-points, 14 steps) on 16 vCPUs (Intel Xeon), summing to 3.2 min.", "r²SCAN+rVV10 single point with band energies, 3 runs (60 atoms, 3×3×3 k-mesh): from 19 s (bands at 30 k-points) to 53 s (bands at 107 k-points) on 16 vCPUs (Intel Xeon), summing to 98 s.", "Together these used 92 vCPU-minutes."]}}